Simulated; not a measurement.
{"formula": "Ni2Pt3O8", "space_group": "C2/m", "property": "magnetic ground state among collinear orders", "method": {"name": "r²SCAN+U (U = 2.4 eV on Ni)", "program": "dft", "known_error": "On oxides and halides with a U in our tests, it told rightly whether a magnet has a net moment or is an antiferromagnet in 158 of 184, missed measured ordered moments by 0.3 μB on average, and gave an order to 10 of 11 that really have none. Its competing phases and elements may have used one too. Put on one zero, their energies agreed within 0.13 meV per atom in nine of ten, but about one magnetic run in fifty ended in another state."}, "notes": ["The moments are spins alone, and a site's is that within a sphere whose radius is about 0.4 of its atom's shortest bond.", "A label such as O2 counts that element's sites, in the structure's order.", "The values with spin–orbit coupling rest on a further run, with no atom moved and the spins started along c. All the others leave it out.", "In our tests on oxides of divalent Mn or Ni, the gap in r²SCAN with a U was mostly too narrow, by up to 1.8 eV."], "caution": "Some of these results are doubtful; see the notes after them.", "values": {"magnetic_order": "antiferromagnetic", "kind_of_order_is_decided_in_this_method": true, "net_moment_μB_per_formula_unit": 0.0, "site_moments_μB": {"Ni": [1.65, -1.65], "O2": [0.05, -0.05]}, "with_spin_orbit": {"sizes_of_spin_moments_μB": {"Ni": 1.65}}, "without_it_on_the_same_k_points": {"sizes_of_spin_moments_μB": {"Ni": 1.65}}, "list_of_orders": [{"order": "the ground state's order (spins opposed in all of the Ni–Ni pairs at 3.22 Å, all at 3.74 Å and none at 5.27 Å)", "energy_meV_per_magnetic_atom": -8.9}, {"order": "spins opposed in all of the Ni–Ni pairs at 3.22 Å, all at 3.74 Å and all at 5.27 Å", "energy_meV_per_magnetic_atom": -7.7}, {"order": "spins opposed in all of the Ni–Ni pairs at 3.22 Å, none at 3.74 Å and all at 5.27 Å", "energy_meV_per_magnetic_atom": -5.9}, {"order": "spins opposed in half of the Ni–Ni pairs at 3.22 Å, all at 3.74 Å and none at 5.27 Å", "energy_meV_per_magnetic_atom": -5.5}, {"order": "parallel spins", "energy_meV_per_magnetic_atom": 0}]}, "structure": {"cell": {"a": 9.309, "b": 6.033, "c": 5.273, "beta": 97.77}, "sites": [["Ni", "4i", 0.2978, 0, 0.9421], ["Pt", "2a", 0, 0, 0], ["Pt", "4h", 0, 0.2523, 0.5], ["O", "4i", 0.1078, 0, 0.355], ["O", "4i", 0.3894, 0, 0.6299], ["O", "8j", 0.1238, 0.2312, 0.8494]], "relaxed_in": "r²SCAN+U (U = 2.4 eV on Ni)", "starting_structure": "a calculated one from the Alexandria database"}, "ground_state": {"method": "r²SCAN+U", "program": "dft", "energy_above_hull_meV_per_atom": 52}, "notes_on_the_results": {"notes": ["By their coarse meshes of k-points, the list's energies can be several meV off.", "Spins are opposed in all of the Ni–Ni pairs at 3.23 Å and in all at 3.73 Å. The spins form alternating (110) layers, 2.0 to 3.0 Å apart.", "This is the lowest state found from 13 collinear starts. The list's distances and energies, per Ni, are from rougher runs with fewer k-points, on the structure relaxed from parallel spins. With the two compared states relaxed and with the full k-points, this state lies 9.1 meV per Ni below parallel spins. The list leaves out further states, from −5.1 up."]}}